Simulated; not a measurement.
{"formula": "Rb2Li3GaO4", "space_group": "Ibam", "property": "orbital make-up of the electronic states", "method": {"name": "r²SCAN, with Löwdin's projections of the states", "program": "our DFT code", "known_error": "In our tests on 61 crystals, our DFT code and VASP agreed within 0.05 eV on a centre and 1 point on a share nine times in ten, but another choice of orbitals often changes a share by 10 to 60% of itself, and typically moves a centre by 0.1 eV, or by 0.3 for an early metal's d and 0.7 for a metal's p."}, "notes": ["Our DFT code projects the states on free atoms' orbitals, made orthogonal by Löwdin's method, and our own script averages over energy, so counts and shares are approximate.", "A shell's centre is the mean energy of the middle 80% of its filled states, over all its element's atoms, and its marks are the means around their 10% and 90% points. Its count includes its share of the bonds, so a formally empty shell has one too.", "What a shell has below the lowest energy that is counted, as in the 2s bands of N, O and F, is left out, so its count can be short.", "Energies are from the valence-band top, and states are counted down to −12 eV, or −17 for Rb 4p and Ga 4s. A shell may have gaps between its marks, so its centre is a mean and needn't be a level. Weight in a distant band can pull a mark far out, and the centre too.", "The shares of the highest filled and the lowest empty state are means over any states that are degenerate with them. Those within 0.3 eV can differ, since a flatter band nearby can outweigh that state.", "These states are calculated without spin–orbit coupling, which would split Rb 4p.", "The remaining notes are on the crystal's structure and ground state.", "The gap in r²SCAN is typically 20 to 30% too narrow, by our tests."], "caution": "Some of these results are doubtful; see the notes after them.", "values": {"filled_shells": {"Rb 4p": {"electrons_per_atom": 5.9, "centre_eV": -9.88, "lower_mark_eV": -10.4, "upper_mark_eV": -9.3}, "Ga 4s": {"electrons_per_atom": 0.5, "centre_eV": -4.36, "lower_mark_eV": -4.5, "upper_mark_eV": -4.3}, "Ga 4p": {"electrons_per_atom": 0.9, "centre_eV": -2.31, "lower_mark_eV": -4.0, "upper_mark_eV": -1.9}, "O 2p": {"electrons_per_atom": 5.3, "centre_eV": -1.12, "lower_mark_eV": -3.0, "upper_mark_eV": -0.2}}, "shares_within_0.3_eV_of_the_valence_band_top_percent": {"O 2p": 96, "the rest": 4}, "shares_within_0.3_eV_of_the_conduction_band_bottom_percent": {"O 2p": 8, "Ga 4s": 7, "the rest": 85}, "shares_of_the_highest_filled_state_percent": {"O 2p": 99, "the rest": 1}, "shares_of_the_lowest_empty_state_percent": {"Ga 4s": 6, "O 2p": 6, "the rest": 88}}, "structure": {"cell": {"a": 4.891, "b": 9.716, "c": 11.381}, "sites": [["Rb", "8j", 0.2327, 0.1295, 0], ["Li", "4a", 0, 0, 0.25], ["Li", "8g", 0, 0.2399, 0.25], ["Ga", "4b", 0.5, 0, 0.25], ["O", "16k", 0.2348, 0.3811, 0.17]], "relaxed_in": "r²SCAN", "starting_structure": "a calculated one from the Materials Project"}, "ground_state": {"method": "r²SCAN", "program": "our DFT code", "energy_above_hull_meV_per_atom": 0, "magnetic_order": "none"}, "notes_on_the_results": {"notes": ["The highest energy at which Rb 4p holds most of the states is −9.18 eV, and the next band begins 4.65 eV above that.", "The rest of the states lies in shells that aren't named, such as most elements' outer s, or in no orbital, as between the atoms. At the conduction-band bottom it is so large that the named shells are a poor description. Most metals' empty p shells aren't projected on, so their neighbours' counts and shares take in part of that weight."]}, "run_times": {"this_property": ["Our DFT code, r²SCAN single point with density of states (20 atoms, 6×6×6 k-mesh, 13×13×13 k-mesh for the density of states): 51 s on 16 vCPUs (AMD EPYC)."]}}